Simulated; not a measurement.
{"material": "amorphous Si₀.₉Tm₀.₁O₁.₉₅ on 4H-SiC", "family": "amorphous insulators on GaN and silicon carbide", "design": {"channel": "4H-SiC", "host": "Si", "guest": "Tm", "share": 0.1, "nitrogen": 0}, "what": "one periodic stack of amorphous Si₀.₉Tm₀.₁O₁.₉₅ and 4H-SiC(0001), with two interfaces", "formula": "Tm4C120H24O82Si152", "method": "Quenched from the melt with the learned potential PET-MAD, and partly relaxed in r²SCAN (our DFT code) with the channel's inner planes held. The barriers use this stack's line-up, HSE06 edges for the channel, and dielectric-dependent PBE0 edges for the vibrating glass. The channel is two mirrored halves, whose backs are capped with hydrogen and face each other across a gap.", "check_against_measurements": {"summary": "Barriers for holes were compared with 18 photoemission values from three groups, mostly of simple oxides on GaN. A change of insulator within one group's values was 0.63 eV off, against 1.03 eV for predicting no change, but among the metal oxides alone it was hardly better than predicting no change. Barriers for electrons failed the same check (1.6 eV off, no better than no change), and oxynitrides, the interface's own dipole and the other properties are unchecked.", "properties": {"barrier for holes": {"bar": "missed, with an error in a change of 0.63 eV, where 0.5 was allowed and predicting no change gives 1.03", "least_change_taken_as_resolved": "0.65 eV"}}, "failed": {"barrier for electrons": "an error in a change of 1.63 eV, against a bar of 0.50 and 1.60 for predicting no change"}}, "known_limit": "Against 12 measured cases on GaN and SiC, ten of this method's conduction edges were within about 0.8 eV, as often high as low. MgO's was about 3 eV too low, and that of an oxide of Al and Ti 1.5 eV too high. So a change in the barrier for electrons between insulators was no better than predicting none. Where our DFT code holds a lanthanide's 4f shell in the core, it uses pslibrary's PAW files with an added f projector. That projector was set by agreement with VASP, so a repeat in VASP isn't wholly independent.", "caveats": ["The learned potential treated Tm as Lu. DFT has Tm with its 4f shell in the core, so the edges leave out any 4f levels.", "By our own rule, a cell is partly crystallised if its cations' strongest Bragg peak is over half a perfect crystal's. Glassy ones have 0.15 to 0.4 of it, and some lie between.", "The hybrid's gaps of these glasses can miss those of real films by about 2 eV either way. Silica's is 9.9 eV against a measured 8.9 (Afanas'ev and Stesmans, 2000), and MgO's barriers on GaN are 2.3 eV for holes and 0.1 for electrons, against a measured 1.2 and 2.8 (Supardan and colleagues, 2019)."], "against_photoemission": "This very pair wasn't compared. In the check's SiO₂ on 4H-SiC, the insulator's conduction edge over the channel's valence edge is 0.13 eV above one group's measured value, and the barrier for holes is 0.88 eV above one group's measured value. This design may miss by another amount.", "quench_ps": 13.8, "partly_crystallised": false, "strongest_bragg_peak_of_the_cations": 0.204, "barriers_ev": {"electrons": 3.13, "holes": 2.663}, "r2scan_gap_at_one_k_point_ev": 2.241, "largest_force_left_ev_angstrom": 0.065, "structure_from_learned_potential": {"lattice_angstrom": [[9.228, 5.328, 0.0], [-9.228, 5.328, 0.0], [0.0, 0.0, 46.363]], "sites_fractional": [["Si", 0.9924, 0.5007, 0.5901], ["Si", 0.1659, 0.8331, 0.5911], ["Si", 0.998, 0.0003, 0.5894], ["Si", 0.1625, 0.3319, 0.5905], ["Si", 0.3306, 0.6673, 0.5902], ["Si", 0.3307, 0.17, 0.59], ["Si", 0.5019, 0.5087, 0.5906], ["Si", 0.6662, 0.8362, 0.5884], ["Si", 0.4947, 0.9955, 0.591], ["Si", 0.6558, 0.3275, 0.5926], ["Si", 0.8261, 0.6676, 0.5911], ["Si", 0.8333, 0.1659, 0.5907], ["C", 0.1622, 0.6654, 0.5773], ["C", 0.3311, 0.0012, 0.5775], ["C", 0.1646, 0.1672, 0.5765], ["C", 0.3303, 0.4999, 0.5784], ["C", 0.4971, 0.8329, 0.5765], ["C", 0.4979, 0.3373, 0.5777], ["C", 0.6658, 0.6696, 0.5754], ["C", 0.8327, 0.0018, 0.576], ["C", 0.6636, 0.1646, 0.5792], ["C", 0.824, 0.4975, 0.5785], ["C", 0.9982, 0.8316, 0.5786], ["C", 0.9971, 0.3359, 0.5774], ["Si", 0.1658, 0.6663, 0.5365], ["Si", 0.3328, 0.0, 0.5367], ["Si", 0.1665, 0.1669, 0.5362], ["Si", 0.3328, 0.4999, 0.5369], ["Si", 0.4994, 0.8334, 0.5362], ["Si", 0.5001, 0.3345, 0.5368], ["Si", 0.6667, 0.6669, 0.5358], ["Si", 0.8333, 0.0005, 0.536], ["Si", 0.6661, 0.1662, 0.5373], ["Si", 0.8308, 0.4992, 0.5371], ["Si", 0.9997, 0.8329, 0.537], ["Si", 0.9996, 0.3339, 0.5366], ["C", 0.1667, 0.5, 0.5233], ["C", 0.3333, 0.8333, 0.5233], ["C", 0.1667, 1.0, 0.5233], ["C", 0.3333, 0.3333, 0.5233], ["C", 0.5, 0.6667, 0.5233], ["C", 0.5, 0.1667, 0.5233], ["C", 0.6667, 0.5, 0.5233], ["C", 0.8333, 0.8333, 0.5233], ["C", 0.6667, 1.0, 0.5233], ["C", 0.8333, 0.3333, 0.5233], ["C", 0.0, 0.6667, 0.5233], ["C", 0.0, 0.1667, 0.5233], ["Si", 0.1667, 0.5, 0.4825], ["Si", 0.3333, 0.8333, 0.4825], ["Si", 0.1667, 1.0, 0.4825], ["Si", 0.3333, 0.3333, 0.4825], ["Si", 0.5, 0.6667, 0.4825], ["Si", 0.5, 0.1667, 0.4825], ["Si", 0.6667, 0.5, 0.4825], ["Si", 0.8333, 0.8333, 0.4825], ["Si", 0.6667, 1.0, 0.4825], ["Si", 0.8333, 0.3333, 0.4825], ["Si", 0.0, 0.6667, 0.4825], ["Si", 0.0, 0.1667, 0.4825], ["C", 0.1667, 0.6667, 0.4689], ["C", 0.3333, 0.0, 0.4689], ["C", 0.1667, 0.1667, 0.4689], ["C", 0.3333, 0.5, 0.4689], ["C", 0.5, 0.8333, 0.4689], ["C", 0.5, 0.3333, 0.4689], ["C", 0.6667, 0.6667, 0.4689], ["C", 0.8333, 0.0, 0.4689], ["C", 0.6667, 0.1667, 0.4689], ["C", 0.8333, 0.5, 0.4689], ["C", 0.0, 0.8333, 0.4689], ["C", 0.0, 0.3333, 0.4689], ["Si", 0.1667, 0.6667, 0.4281], ["Si", 0.3333, 0.0, 0.4281], ["Si", 0.1667, 0.1667, 0.4281], ["Si", 0.3333, 0.5, 0.4281], ["Si", 0.5, 0.8333, 0.4281], ["Si", 0.5, 0.3333, 0.4281], ["Si", 0.6667, 0.6667, 0.4281], ["Si", 0.8333, 0.0, 0.4281], ["Si", 0.6667, 0.1667, 0.4281], ["Si", 0.8333, 0.5, 0.4281], ["Si", 0.0, 0.8333, 0.4281], ["Si", 0.0, 0.3333, 0.4281], ["C", 1.0, 0.5, 0.4147], ["C", 0.1667, 0.8333, 0.4147], ["C", 0.0, 0.0, 0.4147], ["C", 0.1667, 0.3333, 0.4147], ["C", 0.3333, 0.6667, 0.4147], ["C", 0.3333, 0.1667, 0.4147], ["C", 0.5, 0.5, 0.4147], ["C", 0.6667, 0.8333, 0.4147], ["C", 0.5, 1.0, 0.4147], ["C", 0.6667, 0.3333, 0.4147], ["C", 0.8333, 0.6667, 0.4147], ["C", 0.8333, 0.1667, 0.4147], ["Si", 1.0, 0.5, 0.3739], ["Si", 0.1667, 0.8333, 0.3739], ["Si", 0.0, 0.0, 0.3739], ["Si", 0.1667, 0.3333, 0.3739], ["Si", 0.3333, 0.6667, 0.3739], ["Si", 0.3333, 0.1667, 0.3739], ["Si", 0.5, 0.5, 0.3739], ["Si", 0.6667, 0.8333, 0.3739], ["Si", 0.5, 1.0, 0.3739], ["Si", 0.6667, 0.3333, 0.3739], ["Si", 0.8333, 0.6667, 0.3739], ["Si", 0.8333, 0.1667, 0.3739], ["C", 0.1667, 0.6667, 0.3602], ["C", 0.3333, 0.0, 0.3602], ["C", 0.1667, 0.1667, 0.3602], ["C", 0.3333, 0.5, 0.3602], ["C", 0.5, 0.8333, 0.3602], ["C", 0.5, 0.3333, 0.3602], ["C", 0.6667, 0.6667, 0.3602], ["C", 0.8333, 0.0, 0.3602], ["C", 0.6667, 0.1667, 0.3602], ["C", 0.8333, 0.5, 0.3602], ["C", 0.0, 0.8333, 0.3602], ["C", 0.0, 0.3333, 0.3602], ["H", 0.1667, 0.6667, 0.3372], ["H", 0.3333, 0.0, 0.3372], ["H", 0.1667, 0.1667, 0.3372], ["H", 0.3333, 0.5, 0.3372], ["H", 0.5, 0.8333, 0.3372], ["H", 0.5, 0.3333, 0.3372], ["H", 0.6667, 0.6667, 0.3372], ["H", 0.8333, 0.0, 0.3372], ["H", 0.6667, 0.1667, 0.3372], ["H", 0.8333, 0.5, 0.3372], ["H", 0.0, 0.8333, 0.3372], ["H", 0.0, 0.3333, 0.3372], ["Si", 0.0074, 0.5036, 0.9991], ["Si", 0.1656, 0.8393, 0.9979], ["Si", 0.002, 0.0026, 0.0005], ["Si", 0.1706, 0.3377, 0.0004], ["Si", 0.3371, 0.6704, 0.0009], ["Si", 0.341, 0.1745, 0.9976], ["Si", 0.5077, 0.5039, 0.0002], ["Si", 0.6713, 0.8376, 0.0006], ["Si", 0.5057, 0.0027, 0.9991], ["Si", 0.6718, 0.3369, 0.0011], ["Si", 0.8369, 0.6694, 0.0021], ["Si", 0.8357, 0.1686, 0.0004], ["C", 0.1694, 0.6732, 0.0128], ["C", 0.3368, 0.004, 0.011], ["C", 0.1718, 0.1702, 0.0123], ["C", 0.3393, 0.5031, 0.0136], ["C", 0.5033, 0.8363, 0.0136], ["C", 0.5037, 0.336, 0.0138], ["C", 0.67, 0.6709, 0.0142], ["C", 0.837, 0.0034, 0.0142], ["C", 0.669, 0.1693, 0.0137], ["C", 0.8402, 0.5025, 0.0138], ["C", 0.0024, 0.8366, 0.014], ["C", 0.0024, 0.3356, 0.0134], ["Si", 0.1667, 0.6682, 0.0539], ["Si", 0.334, 0.0007, 0.0533], ["Si", 0.168, 0.1675, 0.0539], ["Si", 0.3346, 0.5004, 0.0544], ["Si", 0.5004, 0.8338, 0.0544], ["Si", 0.4999, 0.3333, 0.0544], ["Si", 0.6668, 0.6675, 0.0547], ["Si", 0.8341, 0.0005, 0.0546], ["Si", 0.6668, 0.167, 0.0544], ["Si", 0.8351, 0.5002, 0.0545], ["Si", 0.0006, 0.8337, 0.0546], ["Si", 0.0001, 0.3337, 0.0543], ["C", 0.1667, 0.5, 0.0678], ["C", 0.3333, 0.8333, 0.0678], ["C", 0.1667, 1.0, 0.0678], ["C", 0.3333, 0.3333, 0.0678], ["C", 0.5, 0.6667, 0.0678], ["C", 0.5, 0.1667, 0.0678], ["C", 0.6667, 0.5, 0.0678], ["C", 0.8333, 0.8333, 0.0678], ["C", 0.6667, 1.0, 0.0678], ["C", 0.8333, 0.3333, 0.0678], ["C", 0.0, 0.6667, 0.0678], ["C", 0.0, 0.1667, 0.0678], ["Si", 0.1667, 0.5, 0.1086], ["Si", 0.3333, 0.8333, 0.1086], ["Si", 0.1667, 1.0, 0.1086], ["Si", 0.3333, 0.3333, 0.1086], ["Si", 0.5, 0.6667, 0.1086], ["Si", 0.5, 0.1667, 0.1086], ["Si", 0.6667, 0.5, 0.1086], ["Si", 0.8333, 0.8333, 0.1086], ["Si", 0.6667, 1.0, 0.1086], ["Si", 0.8333, 0.3333, 0.1086], ["Si", 0.0, 0.6667, 0.1086], ["Si", 0.0, 0.1667, 0.1086], ["C", 0.1667, 0.6667, 0.1222], ["C", 0.3333, 0.0, 0.1222], ["C", 0.1667, 0.1667, 0.1222], ["C", 0.3333, 0.5, 0.1222], ["C", 0.5, 0.8333, 0.1222], ["C", 0.5, 0.3333, 0.1222], ["C", 0.6667, 0.6667, 0.1222], ["C", 0.8333, 0.0, 0.1222], ["C", 0.6667, 0.1667, 0.1222], ["C", 0.8333, 0.5, 0.1222], ["C", 0.0, 0.8333, 0.1222], ["C", 0.0, 0.3333, 0.1222], ["Si", 0.1667, 0.6667, 0.1629], ["Si", 0.3333, 0.0, 0.1629], ["Si", 0.1667, 0.1667, 0.1629], ["Si", 0.3333, 0.5, 0.1629], ["Si", 0.5, 0.8333, 0.1629], ["Si", 0.5, 0.3333, 0.1629], ["Si", 0.6667, 0.6667, 0.1629], ["Si", 0.8333, 0.0, 0.1629], ["Si", 0.6667, 0.1667, 0.1629], ["Si", 0.8333, 0.5, 0.1629], ["Si", 0.0, 0.8333, 0.1629], ["Si", 0.0, 0.3333, 0.1629], ["C", 1.0, 0.5, 0.1764], ["C", 0.1667, 0.8333, 0.1764], ["C", 0.0, 0.0, 0.1764], ["C", 0.1667, 0.3333, 0.1764], ["C", 0.3333, 0.6667, 0.1764], ["C", 0.3333, 0.1667, 0.1764], ["C", 0.5, 0.5, 0.1764], ["C", 0.6667, 0.8333, 0.1764], ["C", 0.5, 1.0, 0.1764], ["C", 0.6667, 0.3333, 0.1764], ["C", 0.8333, 0.6667, 0.1764], ["C", 0.8333, 0.1667, 0.1764], ["Si", 1.0, 0.5, 0.2172], ["Si", 0.1667, 0.8333, 0.2172], ["Si", 0.0, 0.0, 0.2172], ["Si", 0.1667, 0.3333, 0.2172], ["Si", 0.3333, 0.6667, 0.2172], ["Si", 0.3333, 0.1667, 0.2172], ["Si", 0.5, 0.5, 0.2172], ["Si", 0.6667, 0.8333, 0.2172], ["Si", 0.5, 1.0, 0.2172], ["Si", 0.6667, 0.3333, 0.2172], ["Si", 0.8333, 0.6667, 0.2172], ["Si", 0.8333, 0.1667, 0.2172], ["C", 0.1667, 0.6667, 0.2308], ["C", 0.3333, 0.0, 0.2308], ["C", 0.1667, 0.1667, 0.2308], ["C", 0.3333, 0.5, 0.2308], ["C", 0.5, 0.8333, 0.2308], ["C", 0.5, 0.3333, 0.2308], ["C", 0.6667, 0.6667, 0.2308], ["C", 0.8333, 0.0, 0.2308], ["C", 0.6667, 0.1667, 0.2308], ["C", 0.8333, 0.5, 0.2308], ["C", 0.0, 0.8333, 0.2308], ["C", 0.0, 0.3333, 0.2308], ["H", 0.1667, 0.6667, 0.2539], ["H", 0.3333, 0.0, 0.2539], ["H", 0.1667, 0.1667, 0.2539], ["H", 0.3333, 0.5, 0.2539], ["H", 0.5, 0.8333, 0.2539], ["H", 0.5, 0.3333, 0.2539], ["H", 0.6667, 0.6667, 0.2539], ["H", 0.8333, 0.0, 0.2539], ["H", 0.6667, 0.1667, 0.2539], ["H", 0.8333, 0.5, 0.2539], ["H", 0.0, 0.8333, 0.2539], ["H", 0.0, 0.3333, 0.2539], ["Si", 0.2766, 0.7829, 0.7085], ["O", 0.4334, 0.9021, 0.8165], ["O", 0.8449, 0.5134, 0.7925], ["O", 0.3392, 0.1821, 0.6252], ["O", 0.1508, 0.5885, 0.8554], ["O", 0.0108, 0.1577, 0.672], ["Si", 0.4735, 0.238, 0.6476], ["Si", 0.3352, 0.2016, 0.9272], ["Si", 0.4849, 0.3888, 0.7012], ["O", 0.08, 0.2038, 0.7365], ["O", 0.5706, 0.7925, 0.7841], ["O", 0.9426, 0.8294, 0.9196], ["O", 0.4696, 0.9688, 0.6263], ["O", 0.6581, 0.8103, 0.7278], ["O", 0.8042, 0.6749, 0.6264], ["O", 0.0024, 0.9951, 0.9655], ["Si", 0.3857, 0.093, 0.7054], ["O", 0.8521, 0.956, 0.7666], ["O", 0.33, 0.6856, 0.6254], ["O", 0.5403, 0.5072, 0.965], ["O", 0.1836, 0.8243, 0.6267], ["O", 0.9666, 0.5062, 0.6255], ["O", 0.1405, 0.307, 0.6254], ["O", 0.7168, 0.5183, 0.9195], ["O", 0.5277, 0.1026, 0.8592], ["O", 0.3403, 0.2537, 0.7587], ["O", 0.3737, 0.6294, 0.8242], ["O", 0.1045, 0.7243, 0.7148], ["Si", 0.7795, 0.4417, 0.8972], ["O", 0.3233, 0.672, 0.7224], ["O", 0.8456, 0.8954, 0.8739], ["Si", 0.5712, 0.0214, 0.8353], ["O", 0.4437, 0.1816, 0.9059], ["Tm", 0.8456, 0.6659, 0.8198], ["O", 0.3673, 0.3449, 0.8099], ["Si", 0.9284, 0.6428, 0.7127], ["Si", 0.6774, 0.0064, 0.9507], ["O", 0.498, 0.3763, 0.6668], ["Si", 0.4229, 0.7597, 0.8019], ["O", 0.9892, 0.7224, 0.8535], ["Si", 0.0646, 0.9211, 0.9427], ["O", 0.6788, 0.3598, 0.9659], ["O", 0.7194, 0.27, 0.9052], ["Si", 0.999, 0.1564, 0.6385], ["O", 0.1824, 0.8169, 0.8898], ["Si", 0.7558, 0.8832, 0.8446], ["O", 0.1175, 0.5167, 0.6711], ["O", 0.6521, 0.0269, 0.7566], ["O", 0.1746, 0.3607, 0.9655], ["Si", 0.4265, 0.4019, 0.778], ["O", 0.8649, 0.0064, 0.822], ["O", 0.92, 0.2929, 0.717], ["Si", 0.6837, 0.8931, 0.7592], ["Si", 0.1986, 0.2378, 0.8229], ["Si", 0.9546, 0.9886, 0.7955], ["O", 0.1808, 0.1287, 0.8484], ["Si", 0.6991, 0.7155, 0.7069], ["O", 0.5045, 0.2589, 0.7151], ["Si", 0.6861, 0.5064, 0.9534], ["O", 0.677, 0.8582, 0.9653], ["O", 0.8953, 0.2403, 0.7756], ["O", 0.599, 0.4723, 0.7723], ["O", 0.8571, 0.1627, 0.6256], ["O", 0.3788, 0.9507, 0.719], ["Si", 0.1842, 0.5082, 0.9518], ["Si", 0.2862, 0.5873, 0.7541], ["Si", 0.3609, 0.5, 0.905], ["O", 0.6938, 0.7236, 0.832], ["O", 0.036, 0.5053, 0.9636], ["Si", 0.0796, 0.6682, 0.8738], ["O", 0.9987, 0.0158, 0.6244], ["O", 0.1036, 0.1456, 0.7943], ["O", 0.3241, 0.4809, 0.8712], ["O", 0.5187, 0.6328, 0.9102], ["O", 0.8222, 0.6536, 0.967], ["Si", 0.9939, 0.5354, 0.6587], ["O", 0.3146, 0.3481, 0.7081], ["O", 0.2228, 0.5133, 0.9185], ["O", 0.1501, 0.3601, 0.8294], ["O", 0.3545, 0.1897, 0.9622], ["O", 0.4192, 0.1033, 0.6705], ["O", 0.5921, 0.5443, 0.7138], ["O", 0.6366, 0.9329, 0.8513], ["O", 0.1785, 0.0551, 0.921], ["Tm", 0.1073, 0.3458, 0.694], ["O", 0.3836, 0.5159, 0.7631], ["Si", 0.99, 0.2909, 0.7471], ["O", 0.6904, 0.9817, 0.9179], ["Si", 0.5766, 0.2225, 0.8841], ["O", 0.6766, 0.1379, 0.8112], ["O", 0.671, 0.8301, 0.6236], ["Si", 0.3286, 0.8251, 0.64], ["O", 0.2281, 0.077, 0.7142], ["O", 0.8312, 0.5232, 0.7361], ["O", 0.1457, 0.8539, 0.9628], ["O", 0.6696, 0.7237, 0.6726], ["O", 0.3387, 0.3468, 0.9178], ["Si", 0.2321, 0.2089, 0.7324], ["Si", 0.2455, 0.5154, 0.8455], ["O", 0.5239, 0.5465, 0.6253], ["Tm", 0.0776, 0.9391, 0.8763], ["O", 0.8957, 0.5682, 0.6791], ["Si", 0.667, 0.6906, 0.6389], ["O", 0.6706, 0.2742, 0.7632], ["O", 0.3224, 0.6531, 0.9659], ["O", 0.3107, 0.8003, 0.6739], ["O", 0.5321, 0.0031, 0.9641], ["O", 0.8665, 0.7541, 0.7104], ["O", 0.9801, 0.8551, 0.7986], ["O", 0.6612, 0.3911, 0.87], ["O", 0.6218, 0.2986, 0.6279], ["Si", 0.7389, 0.4479, 0.7663], ["O", 0.2975, 0.7045, 0.777], ["Si", 0.7191, 0.1682, 0.7777], ["Tm", 0.7265, 0.8066, 0.9132], ["O", 0.1245, 0.4556, 0.7499], ["O", 0.8168, 0.1488, 0.9654], ["O", 0.9495, 0.536, 0.8931]]}, "structure_after_r2scan": {"lattice_angstrom": [[9.228, 5.328, 0.0], [-9.228, 5.328, 0.0], [0.0, 0.0, 46.363]], "sites_fractional": [["Si", 0.9905, 0.4968, 0.5903], ["Si", 0.1649, 0.8298, 0.5915], ["Si", 0.9965, 0.9978, 0.5903], ["Si", 0.1609, 0.3284, 0.5908], ["Si", 0.3291, 0.6634, 0.5902], ["Si", 0.3291, 0.166, 0.5904], ["Si", 0.5, 0.5037, 0.591], ["Si", 0.6642, 0.8317, 0.5894], ["Si", 0.4933, 0.9913, 0.5913], ["Si", 0.6539, 0.3219, 0.5927], ["Si", 0.8249, 0.6639, 0.5916], ["Si", 0.8318, 0.1629, 0.591], ["C", 0.1604, 0.6621, 0.5774], ["C", 0.3301, 0.9982, 0.5777], ["C", 0.1635, 0.164, 0.5768], ["C", 0.329, 0.4962, 0.5785], ["C", 0.4964, 0.8296, 0.5767], ["C", 0.4964, 0.3334, 0.5779], ["C", 0.6642, 0.6659, 0.5759], ["C", 0.8306, 0.9978, 0.5766], ["C", 0.6624, 0.1606, 0.579], ["C", 0.8224, 0.4942, 0.5787], ["C", 0.997, 0.8293, 0.5792], ["C", 0.996, 0.3329, 0.5775], ["Si", 0.1654, 0.6657, 0.5367], ["Si", 0.3327, 0.9996, 0.5369], ["Si", 0.1663, 0.1662, 0.5365], ["Si", 0.3325, 0.4991, 0.537], ["Si", 0.4996, 0.8329, 0.5364], ["Si", 0.4999, 0.3339, 0.537], ["Si", 0.6664, 0.6664, 0.5361], ["Si", 0.8328, 0.9997, 0.5364], ["Si", 0.6659, 0.1653, 0.5373], ["Si", 0.8303, 0.4985, 0.5372], ["Si", 0.9996, 0.8325, 0.5373], ["Si", 0.9994, 0.3335, 0.5368], ["C", 0.1667, 0.5, 0.5233], ["C", 0.3333, 0.8333, 0.5233], ["C", 0.1667, 1.0, 0.5233], ["C", 0.3333, 0.3333, 0.5233], ["C", 0.5, 0.6667, 0.5233], ["C", 0.5, 0.1667, 0.5233], ["C", 0.6667, 0.5, 0.5233], ["C", 0.8333, 0.8333, 0.5233], ["C", 0.6667, 1.0, 0.5233], ["C", 0.8333, 0.3333, 0.5233], ["C", 0.0, 0.6667, 0.5233], ["C", 0.0, 0.1667, 0.5233], ["Si", 0.1667, 0.5, 0.4825], ["Si", 0.3333, 0.8333, 0.4825], ["Si", 0.1667, 1.0, 0.4825], ["Si", 0.3333, 0.3333, 0.4825], ["Si", 0.5, 0.6667, 0.4825], ["Si", 0.5, 0.1667, 0.4825], ["Si", 0.6667, 0.5, 0.4825], ["Si", 0.8333, 0.8333, 0.4825], ["Si", 0.6667, 1.0, 0.4825], ["Si", 0.8333, 0.3333, 0.4825], ["Si", 0.0, 0.6667, 0.4825], ["Si", 0.0, 0.1667, 0.4825], ["C", 0.1667, 0.6667, 0.4689], ["C", 0.3333, 0.0, 0.4689], ["C", 0.1667, 0.1667, 0.4689], ["C", 0.3333, 0.5, 0.4689], ["C", 0.5, 0.8333, 0.4689], ["C", 0.5, 0.3333, 0.4689], ["C", 0.6667, 0.6667, 0.4689], ["C", 0.8333, 0.0, 0.4689], ["C", 0.6667, 0.1667, 0.4689], ["C", 0.8333, 0.5, 0.4689], ["C", 0.0, 0.8333, 0.4689], ["C", 0.0, 0.3333, 0.4689], ["Si", 0.1667, 0.6667, 0.4281], ["Si", 0.3333, 0.0, 0.4281], ["Si", 0.1667, 0.1667, 0.4281], ["Si", 0.3333, 0.5, 0.4281], ["Si", 0.5, 0.8333, 0.4281], ["Si", 0.5, 0.3333, 0.4281], ["Si", 0.6667, 0.6667, 0.4281], ["Si", 0.8333, 0.0, 0.4281], ["Si", 0.6667, 0.1667, 0.4281], ["Si", 0.8333, 0.5, 0.4281], ["Si", 0.0, 0.8333, 0.4281], ["Si", 0.0, 0.3333, 0.4281], ["C", 1.0, 0.5, 0.4147], ["C", 0.1667, 0.8333, 0.4147], ["C", 0.0, 0.0, 0.4147], ["C", 0.1667, 0.3333, 0.4147], ["C", 0.3333, 0.6667, 0.4147], ["C", 0.3333, 0.1667, 0.4147], ["C", 0.5, 0.5, 0.4147], ["C", 0.6667, 0.8333, 0.4147], ["C", 0.5, 1.0, 0.4147], ["C", 0.6667, 0.3333, 0.4147], ["C", 0.8333, 0.6667, 0.4147], ["C", 0.8333, 0.1667, 0.4147], ["Si", 1.0, 0.5, 0.3739], ["Si", 0.1667, 0.8333, 0.3739], ["Si", 0.0, 0.0, 0.3739], ["Si", 0.1667, 0.3333, 0.3739], ["Si", 0.3333, 0.6667, 0.3739], ["Si", 0.3333, 0.1667, 0.3739], ["Si", 0.5, 0.5, 0.3739], ["Si", 0.6667, 0.8333, 0.3739], ["Si", 0.5, 1.0, 0.3739], ["Si", 0.6667, 0.3333, 0.3739], ["Si", 0.8333, 0.6667, 0.3739], ["Si", 0.8333, 0.1667, 0.3739], ["C", 0.1667, 0.6667, 0.3602], ["C", 0.3333, 0.0, 0.3602], ["C", 0.1667, 0.1667, 0.3602], ["C", 0.3333, 0.5, 0.3602], ["C", 0.5, 0.8333, 0.3602], ["C", 0.5, 0.3333, 0.3602], ["C", 0.6667, 0.6667, 0.3602], ["C", 0.8333, 0.0, 0.3602], ["C", 0.6667, 0.1667, 0.3602], ["C", 0.8333, 0.5, 0.3602], ["C", 0.0, 0.8333, 0.3602], ["C", 0.0, 0.3333, 0.3602], ["H", 0.1667, 0.6667, 0.3372], ["H", 0.3333, 0.0, 0.3372], ["H", 0.1667, 0.1667, 0.3372], ["H", 0.3333, 0.5, 0.3372], ["H", 0.5, 0.8333, 0.3372], ["H", 0.5, 0.3333, 0.3372], ["H", 0.6667, 0.6667, 0.3372], ["H", 0.8333, 0.0, 0.3372], ["H", 0.6667, 0.1667, 0.3372], ["H", 0.8333, 0.5, 0.3372], ["H", 0.0, 0.8333, 0.3372], ["H", 0.0, 0.3333, 0.3372], ["Si", 0.0073, 0.5023, 0.9992], ["Si", 0.1661, 0.8374, 0.9985], ["Si", 0.0023, 0.0011, 0.0005], ["Si", 0.1704, 0.3363, 0.0004], ["Si", 0.3368, 0.6686, 0.0008], ["Si", 0.3409, 0.1727, 0.9977], ["Si", 0.5075, 0.5021, 0.0002], ["Si", 0.6712, 0.836, 0.0008], ["Si", 0.5058, 0.0013, 0.9992], ["Si", 0.6717, 0.3354, 0.0014], ["Si", 0.8365, 0.668, 0.0022], ["Si", 0.8355, 0.1669, 0.0004], ["C", 0.1697, 0.6719, 0.013], ["C", 0.3372, 0.0028, 0.0111], ["C", 0.1718, 0.1691, 0.0123], ["C", 0.3393, 0.5017, 0.0136], ["C", 0.5029, 0.8346, 0.0136], ["C", 0.5033, 0.3343, 0.0139], ["C", 0.6698, 0.6697, 0.0143], ["C", 0.8375, 0.0021, 0.0143], ["C", 0.6692, 0.1683, 0.0138], ["C", 0.8403, 0.5016, 0.0139], ["C", 0.0021, 0.835, 0.0141], ["C", 0.002, 0.3339, 0.0135], ["Si", 0.1667, 0.668, 0.0539], ["Si", 0.3342, 0.0005, 0.0532], ["Si", 0.1679, 0.1673, 0.0537], ["Si", 0.3349, 0.5001, 0.0542], ["Si", 0.5001, 0.8334, 0.0542], ["Si", 0.4997, 0.3329, 0.0543], ["Si", 0.6667, 0.6674, 0.0546], ["Si", 0.8342, 0.0003, 0.0545], ["Si", 0.6668, 0.1669, 0.0543], ["Si", 0.8353, 0.5001, 0.0544], ["Si", 0.0003, 0.8333, 0.0545], ["Si", 0.9997, 0.3332, 0.0541], ["C", 0.1667, 0.5, 0.0678], ["C", 0.3333, 0.8333, 0.0678], ["C", 0.1667, 1.0, 0.0678], ["C", 0.3333, 0.3333, 0.0678], ["C", 0.5, 0.6667, 0.0678], ["C", 0.5, 0.1667, 0.0678], ["C", 0.6667, 0.5, 0.0678], ["C", 0.8333, 0.8333, 0.0678], ["C", 0.6667, 1.0, 0.0678], ["C", 0.8333, 0.3333, 0.0678], ["C", 0.0, 0.6667, 0.0678], ["C", 0.0, 0.1667, 0.0678], ["Si", 0.1667, 0.5, 0.1086], ["Si", 0.3333, 0.8333, 0.1086], ["Si", 0.1667, 1.0, 0.1086], ["Si", 0.3333, 0.3333, 0.1086], ["Si", 0.5, 0.6667, 0.1086], ["Si", 0.5, 0.1667, 0.1086], ["Si", 0.6667, 0.5, 0.1086], ["Si", 0.8333, 0.8333, 0.1086], ["Si", 0.6667, 1.0, 0.1086], ["Si", 0.8333, 0.3333, 0.1086], ["Si", 0.0, 0.6667, 0.1086], ["Si", 0.0, 0.1667, 0.1086], ["C", 0.1667, 0.6667, 0.1222], ["C", 0.3333, 0.0, 0.1222], ["C", 0.1667, 0.1667, 0.1222], ["C", 0.3333, 0.5, 0.1222], ["C", 0.5, 0.8333, 0.1222], ["C", 0.5, 0.3333, 0.1222], ["C", 0.6667, 0.6667, 0.1222], ["C", 0.8333, 0.0, 0.1222], ["C", 0.6667, 0.1667, 0.1222], ["C", 0.8333, 0.5, 0.1222], ["C", 0.0, 0.8333, 0.1222], ["C", 0.0, 0.3333, 0.1222], ["Si", 0.1667, 0.6667, 0.1629], ["Si", 0.3333, 0.0, 0.1629], ["Si", 0.1667, 0.1667, 0.1629], ["Si", 0.3333, 0.5, 0.1629], ["Si", 0.5, 0.8333, 0.1629], ["Si", 0.5, 0.3333, 0.1629], ["Si", 0.6667, 0.6667, 0.1629], ["Si", 0.8333, 0.0, 0.1629], ["Si", 0.6667, 0.1667, 0.1629], ["Si", 0.8333, 0.5, 0.1629], ["Si", 0.0, 0.8333, 0.1629], ["Si", 0.0, 0.3333, 0.1629], ["C", 1.0, 0.5, 0.1764], ["C", 0.1667, 0.8333, 0.1764], ["C", 0.0, 0.0, 0.1764], ["C", 0.1667, 0.3333, 0.1764], ["C", 0.3333, 0.6667, 0.1764], ["C", 0.3333, 0.1667, 0.1764], ["C", 0.5, 0.5, 0.1764], ["C", 0.6667, 0.8333, 0.1764], ["C", 0.5, 1.0, 0.1764], ["C", 0.6667, 0.3333, 0.1764], ["C", 0.8333, 0.6667, 0.1764], ["C", 0.8333, 0.1667, 0.1764], ["Si", 1.0, 0.5, 0.2172], ["Si", 0.1667, 0.8333, 0.2172], ["Si", 0.0, 0.0, 0.2172], ["Si", 0.1667, 0.3333, 0.2172], ["Si", 0.3333, 0.6667, 0.2172], ["Si", 0.3333, 0.1667, 0.2172], ["Si", 0.5, 0.5, 0.2172], ["Si", 0.6667, 0.8333, 0.2172], ["Si", 0.5, 1.0, 0.2172], ["Si", 0.6667, 0.3333, 0.2172], ["Si", 0.8333, 0.6667, 0.2172], ["Si", 0.8333, 0.1667, 0.2172], ["C", 0.1667, 0.6667, 0.2308], ["C", 0.3333, 0.0, 0.2308], ["C", 0.1667, 0.1667, 0.2308], ["C", 0.3333, 0.5, 0.2308], ["C", 0.5, 0.8333, 0.2308], ["C", 0.5, 0.3333, 0.2308], ["C", 0.6667, 0.6667, 0.2308], ["C", 0.8333, 0.0, 0.2308], ["C", 0.6667, 0.1667, 0.2308], ["C", 0.8333, 0.5, 0.2308], ["C", 0.0, 0.8333, 0.2308], ["C", 0.0, 0.3333, 0.2308], ["H", 0.1667, 0.6667, 0.2539], ["H", 0.3333, 0.0, 0.2539], ["H", 0.1667, 0.1667, 0.2539], ["H", 0.3333, 0.5, 0.2539], ["H", 0.5, 0.8333, 0.2539], ["H", 0.5, 0.3333, 0.2539], ["H", 0.6667, 0.6667, 0.2539], ["H", 0.8333, 0.0, 0.2539], ["H", 0.6667, 0.1667, 0.2539], ["H", 0.8333, 0.5, 0.2539], ["H", 0.0, 0.8333, 0.2539], ["H", 0.0, 0.3333, 0.2539], ["Si", 0.2699, 0.7591, 0.7082], ["O", 0.438, 0.8865, 0.8189], ["O", 0.8477, 0.4884, 0.7949], ["O", 0.337, 0.1754, 0.6258], ["O", 0.1438, 0.5681, 0.8553], ["O", 0.0056, 0.1603, 0.6729], ["Si", 0.4713, 0.2223, 0.6478], ["Si", 0.3366, 0.1974, 0.9272], ["Si", 0.4927, 0.3682, 0.702], ["O", 0.0947, 0.2076, 0.7378], ["O", 0.5859, 0.781, 0.7874], ["O", 0.9466, 0.8225, 0.9201], ["O", 0.468, 0.9618, 0.6266], ["O", 0.655, 0.786, 0.7296], ["O", 0.8024, 0.6685, 0.627], ["O", 0.0041, 0.992, 0.9654], ["Si", 0.3831, 0.0711, 0.7059], ["O", 0.8585, 0.9354, 0.7667], ["O", 0.3285, 0.679, 0.6253], ["O", 0.5407, 0.5038, 0.9651], ["O", 0.1837, 0.8208, 0.627], ["O", 0.9603, 0.4975, 0.6256], ["O", 0.1384, 0.3034, 0.6258], ["O", 0.7186, 0.5123, 0.9196], ["O", 0.5347, 0.0966, 0.86], ["O", 0.3504, 0.244, 0.7593], ["O", 0.3598, 0.6072, 0.8215], ["O", 0.1003, 0.7062, 0.7149], ["Si", 0.785, 0.4343, 0.8985], ["O", 0.3009, 0.6328, 0.7214], ["O", 0.8544, 0.8937, 0.875], ["Si", 0.5765, 0.0109, 0.8366], ["O", 0.4471, 0.1811, 0.9056], ["Tm", 0.8278, 0.6322, 0.8231], ["O", 0.3668, 0.3325, 0.8103], ["Si", 0.9243, 0.6223, 0.7136], ["Si", 0.677, 0.0036, 0.9507], ["O", 0.5069, 0.362, 0.6676], ["Si", 0.4323, 0.7507, 0.8022], ["O", 0.9777, 0.6981, 0.8562], ["Si", 0.067, 0.9171, 0.9432], ["O", 0.6796, 0.3576, 0.9662], ["O", 0.7194, 0.2622, 0.9069], ["Si", 0.9956, 0.1555, 0.6392], ["O", 0.187, 0.8023, 0.8891], ["Si", 0.7596, 0.8734, 0.8461], ["O", 0.115, 0.5031, 0.6695], ["O", 0.6537, 0.0059, 0.7574], ["O", 0.1739, 0.3593, 0.9656], ["Si", 0.4323, 0.3915, 0.7789], ["O", 0.8628, 0.9894, 0.8219], ["O", 0.96, 0.3272, 0.72], ["Si", 0.6892, 0.8747, 0.7606], ["Si", 0.1992, 0.2198, 0.8234], ["Si", 0.9541, 0.965, 0.7967], ["O", 0.1864, 0.1146, 0.8492], ["Si", 0.6978, 0.6954, 0.7078], ["O", 0.5079, 0.2352, 0.7155], ["Si", 0.6857, 0.5027, 0.9534], ["O", 0.6767, 0.8556, 0.9654], ["O", 0.895, 0.2182, 0.7754], ["O", 0.6063, 0.4594, 0.7754], ["O", 0.8544, 0.1614, 0.626], ["O", 0.3754, 0.9265, 0.719], ["Si", 0.1833, 0.5059, 0.9516], ["Si", 0.2936, 0.5764, 0.7557], ["Si", 0.3603, 0.4952, 0.905], ["O", 0.689, 0.7087, 0.8362], ["O", 0.0359, 0.5037, 0.9637], ["Si", 0.0791, 0.6508, 0.8747], ["O", 0.996, 0.0148, 0.6253], ["O", 0.1059, 0.1203, 0.7953], ["O", 0.3287, 0.4779, 0.8709], ["O", 0.5177, 0.6266, 0.9113], ["O", 0.8207, 0.6505, 0.967], ["Si", 0.9847, 0.5142, 0.659], ["O", 0.3234, 0.3296, 0.7083], ["O", 0.2225, 0.5093, 0.9183], ["O", 0.1461, 0.3376, 0.8307], ["O", 0.3552, 0.1868, 0.9622], ["O", 0.4112, 0.0855, 0.6707], ["O", 0.598, 0.5233, 0.7149], ["O", 0.6442, 0.9273, 0.8535], ["O", 0.1823, 0.0478, 0.9211], ["Tm", 0.1289, 0.3491, 0.6946], ["O", 0.3972, 0.5085, 0.7623], ["Si", 0.0086, 0.2959, 0.7504], ["O", 0.6911, 0.977, 0.918], ["Si", 0.5817, 0.2173, 0.8845], ["O", 0.6783, 0.1221, 0.8115], ["O", 0.6668, 0.8207, 0.6246], ["Si", 0.3263, 0.8172, 0.6401], ["O", 0.2292, 0.0592, 0.7165], ["O", 0.8324, 0.51, 0.7384], ["O", 0.1466, 0.8501, 0.9633], ["O", 0.6634, 0.705, 0.6737], ["O", 0.3364, 0.3412, 0.9179], ["Si", 0.2387, 0.1966, 0.7336], ["Si", 0.2405, 0.4979, 0.845], ["O", 0.521, 0.5368, 0.626], ["Tm", 0.0789, 0.9235, 0.8768], ["O", 0.8866, 0.5408, 0.6807], ["Si", 0.6637, 0.6806, 0.6397], ["O", 0.6723, 0.2567, 0.7637], ["O", 0.3209, 0.65, 0.9659], ["O", 0.3066, 0.7833, 0.6738], ["O", 0.5323, 0.0006, 0.9642], ["O", 0.866, 0.7363, 0.7106], ["O", 0.9681, 0.8258, 0.8023], ["O", 0.6727, 0.3862, 0.8701], ["O", 0.6183, 0.2834, 0.6277], ["Si", 0.7429, 0.4299, 0.7684], ["O", 0.3292, 0.7178, 0.7739], ["Si", 0.7207, 0.1495, 0.7779], ["Tm", 0.7278, 0.8013, 0.914], ["O", 0.1342, 0.4483, 0.7629], ["O", 0.8161, 0.1455, 0.9655], ["O", 0.9561, 0.5228, 0.896]]}, "definitions": "The barrier for holes is the channel's valence edge less the insulator's, and that for electrons is the insulator's conduction edge less the channel's. By our own rule, the glass's valence edge passes over one filled level for every 20 anions, which in oxides usually puts it 0.2 to 0.7 eV under the highest, and with nitrogen can put it further. Its conduction edge passes over up to as many empty levels that are spread over fewer than ten atoms.", "run_times": ["r²SCAN and HSE06 on the channel's crystal in our DFT code (8 atoms): 8 s on 16 vCPUs (Intel Xeon).", "melt, quench and vibrations of the glass with PET-MAD, 6 runs (115 atoms): 1,721 to 2,718 s each on 4 vCPUs (AMD EPYC).", "r²SCAN relaxation of the glass in our DFT code, 6 runs (115 atoms): 211 to 540 s each on 16 vCPUs (Intel Xeon).", "levels of the glass in our DFT code, once with HSE06 and twice with dielectric-dependent PBE0, 6 runs (115 atoms): 293 to 575 s each on 16 vCPUs (Intel Xeon).", "melt and quench of the insulator on the channel with PET-MAD, 10 runs (286 atoms): 1,356 to 2,663 s each on 16 vCPUs (AMD EPYC).", "r²SCAN relaxation of the stack in our DFT code, 10 runs (382 atoms): 235 to 576 s each on 16 vCPUs (Intel Xeon)."]}